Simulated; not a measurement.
{"formula": "NiGe", "space_group": "Pnma", "property": "phonon-limited electrical resistivity", "method": {"name": "Harmonic phonons and their coupling to the electrons by linear response in r²SCAN, without spin–orbit coupling, and then the Boltzmann equation, whose result our own script scales to the converged plasma energy", "program": "dft", "known_error": "In our tests it gave 0.35 to 1.6 times the measured resistivities of 37 compounds, and typically 0.85 times."}, "notes": ["The mesh of phonons stands for a supercell 12 Å wide. The electrons' smearing of 0.4 eV, with which the phonons were calculated, can hide a weak charge-density wave.", "The resistivity that is given without an axis is the inverse of the conductivity's mean over directions, the mean free path is a mean too, and the plasma energy a root mean square.", "In our tests on 20 superconductors, λ in r²SCAN was typically 1.5 times the value inferred from experiment."], "structure": {"cell": {"a": 5.295, "b": 3.464, "c": 5.794}, "sites": [["Ni", "4c", 0.0053, 0.25, 0.1925], ["Ge", "4c", 0.1904, 0.25, 0.5869]], "relaxed_in": "r²SCAN", "starting_structure": "a measured one from the Crystallography Open Database"}, "values": {"resistivity_300K_microohm_cm": 11, "resistivity_by_axis_300K_microohm_cm": {"a": 11, "b": 9.8, "c": 12}, "resistivity_rise_300K_percent_per_K": 0.37, "resistivity_77K_microohm_cm": 1.6, "resistivity_of_8nm_wire_along_best_of_three_axes_300K_microohm_cm": 20, "current_weighted_mean_free_path_300K_nm": 13, "drude_lifetime_300K_fs": 17, "electronic_thermal_conductivity_by_wiedemann_franz_300K_W_per_m_K": 67, "plasma_energy_eV": 5.1, "root_mean_square_fermi_speed_1e6_m_per_s": 0.69, "states_of_both_spins_at_fermi_level_per_eV_per_atom": 0.28, "electron_phonon_coupling_lambda": 0.22, "transport_electron_phonon_coupling": 0.26, "phonon_energy_below_which_half_of_the_transport_coupling_lies_meV": 18}, "measured": ["Measured on NiGe (Pnma): resistivity 14.6 μΩ cm (film, 73 nm, 295 K).", "Measured on NiGe (Pnma): resistivity 15 μΩ cm (film).", "Measured on NiGe (Pnma): resistivity 13.5 μΩ cm (film, 73 nm, 295 K).", "Measured on NiGe (Pnma): resistivity 22 μΩ cm (film, 295 K).", "Measured on NiGe (Pnma): resistivity 16 μΩ cm (film, germanide formed on Ge at 300-500 C)."], "ground_state": {"method": "r²SCAN", "program": "dft", "energy_above_hull_meV_per_atom": 0, "magnetic_order": "none"}, "notes_on_the_results": {"notes": ["In μΩ cm, the resistivity is 1207 times the transport coupling, λ_tr, over the square of the plasma energy in eV, times 0.95 for how fully 300 K excites the phonons, and times 0.96 for the rest: the current favours the states that scatter least, and the bands change within kT of the Fermi level. The rise with temperature and the value at 77 K are by Ziman's formula, which at 77 K lay 10 to 80% above the full Boltzmann equation in our tests.", "The wire is a square one along a, the best of three directions at right angles, whose walls scatter every electron diffusely.", "The mean free path isn't scaled to the converged plasma energy, and its convergence with the mesh for the Fermi surface wasn't checked. With an eighth of the points on the mesh for the Fermi surface, the resistivity comes out within 1%, and the wire's differs by 3%. The full mesh's density of states is within 3% of the converged one. The phonons' own mesh wasn't refined. The phonons were calculated directly at only some of the wavevectors that would double the primitive cell, so an instability there could be missed. They are only interpolated at q = (0, 0, 0.5), q = (0, 0.5, 0), q = (0.5, 0, 0), q = (0.5, 0, 0.5), q = (0.5, 0.5, 0) and q = (0.5, 0.5, 0.5) in the reciprocal axes of the cell that is given."]}, "run_times": {"this_property": ["r²SCAN single point, 2 runs (8 atoms): 8 s (90 k-points) and 41 s (840 k-points) on 4 vCPUs (Intel Xeon).", "r²SCAN relaxation (8 atoms, 400 k-points, 4 steps): 12 s on 16 vCPUs (AMD EPYC).", "r²SCAN DFPT electron–phonon coupling with its ground state, Boltzmann resistivity and Eliashberg equations (8 atoms, 486 k-points, 18-point q-mesh, 9,216-point fine k- and q-mesh): 98 min on 60 vCPUs (Intel Xeon).", "Together these used 98 vCPU-hours."]}}